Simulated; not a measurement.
{"formula": "GaAl7N8", "space_group": "Cm", "property": "a dopant's or impurity's charge states, levels and formation energy", "of": {"defect": "interstitial K"}, "series": ["Guests between the atoms in GaAl7N8 (Cm)", "K between the atoms in different crystals"], "results": {"r²SCAN": {"method": {"name": "r²SCAN supercell at one k-point, searched from several starting structures in PBEsol, corrected for its size, and set against HSE06's band edges, with the energies of the states that are stable or nearly so from a larger supercell of 128 atoms", "program": "VASP 6.6.1 for the supercells and the alignment of the band edges, and our DFT code for the host's permittivities, gap in HSE06 and competing phases, with our own scripts for the search, the relaxations and the size correction", "known_error": "As it's run here, against 10 measured levels of interstitials (all in Si or Ge), this method was 0.08 eV off on average, or 7% of the gap (18% at worst), where guessing mid-gap is 27% off. Any that it didn't find in the gap (2) count as at its edge. That passed our mark. The tests of the method as it's run here weren't blind: the calculation, and our rules for which values count, were refined after results on those cases had been seen, though nothing was fitted to them. Formation energies were checked only for 8 interstitial 3d metals in Si, and were 0.43 eV (16%) from measured ones on average, and mostly too low.", "formation_energies": "They are VASP's, all raised by 0.03 eV, which is our DFT code's difference from it on single points at a charge of +1, each with its own elements. That is because VASP's PAW files here are lighter."}, "values": {"host_band_gap_in_HSE06_eV": 5.23, "stable_charges": [1], "further_charges_may_be_stable": true, "transition_levels": [], "formation_energy_with_fermi_level_at_valence_band_top_eV": {"+1": 6.42}, "formation_energy_with_fermi_level_in_mid_gap_eV": 9.03, "growth_for_these_energies": {"favours_the_defect": "most", "chemical_potentials_from_elements_at_0_K_eV": {"K": -0.18}, "in_equilibrium_with": ["N₂ gas at 1000 K and 1 bar", "solid K₂Ga₃ from the Materials Project", "solid GaN from the Materials Project"]}}, "bader_charges": {"method": "Bader's partition of r²SCAN's density in our DFT code, on VASP's structures and spins, in units of e. They are usually much smaller than formal charges.", "by_the_cell's_charge": {"+1": {"guest": 0.62, "nearest_neighbours": [{"element": "Al", "count": 1, "mean_charge": 2.5, "in_the_perfect_crystal": 2.5}, {"element": "N", "count": 4, "mean_charge": -2.4, "in_the_perfect_crystal": -2.45}]}, "−1": {"guest": 0.57, "nearest_neighbours": [{"element": "Ga", "count": 1, "mean_charge": 1.6, "in_the_perfect_crystal": 1.65}, {"element": "Al", "count": 4, "mean_charge": 2.47, "in_the_perfect_crystal": 2.5}, {"element": "N", "count": 6, "mean_charge": -2.39, "in_the_perfect_crystal": -2.4}]}}}, "second_code": {"method": "Our DFT code repeated the stable states in r²SCAN as single points on VASP's structures and spins, with its own PAW files and its own energies of the elements. It then searched each for a lower electronic state, with the spin free and the atoms held. The structures, the band edges, any change in a larger supercell and any hydrogen-like estimate are taken from the first calculation, so those aren't checked.", "formation_energy_from_the_elements_in_mid_gap": {"VASP_eV": 8.82, "dft_eV": 8.85, "difference_as_percent": 0.4}, "search_by_charge": {"+1": "It found no state more than 0.05 eV lower.", "−1": "It found no state more than 0.05 eV lower."}}}, "HSE06": {"method": {"name": "HSE06 supercell at one k-point, with the atoms relaxed from where r²SCAN left them after a search in PBEsol, and corrected for its size, with r²SCAN's changes of energy in a larger supercell of 128 atoms", "program": "Our DFT code, after the semilocal runs in VASP 6.6.1, with our own scripts for the search, the relaxations and the size correction", "known_error": "As it's run here, against 9 measured levels of interstitials (all in Si or Ge), this method was 0.13 eV off on average, or 12% of the gap (28% at worst), where guessing mid-gap is 26% off. Any that it didn't find in the gap (2) count as at its edge. That missed our pass mark, since it lacked over a fifth of the levels. It gave no value for 1 more. The tests of the method as it's run here weren't blind: the calculation, and our rules for which values count, were refined after results on those cases had been seen, though nothing was fitted to them."}, "values": {"host_band_gap_eV": 5.23, "stable_charges": [1], "further_charges_may_be_stable": true, "transition_levels": []}}, "DD-RSH-CAM": {"method": {"name": "DD-RSH-CAM supercell at one k-point, with the atoms relaxed from where r²SCAN left them after a search in PBEsol, and corrected for its size, with r²SCAN's changes of energy in a larger supercell of 128 atoms", "program": "Our DFT code, after the semilocal runs in VASP 6.6.1, with our own scripts for the search, the relaxations and the size correction", "known_error": "As it's run here, against 9 measured levels of interstitials (all in Si or Ge), this method was 0.23 eV off on average, or 20% of the gap (54% at worst), and mostly too high, where guessing mid-gap is 26% off. Any that it didn't find in the gap (2) count as at its edge. That missed our pass mark, since it lacked over a fifth of the levels. It gave no value for 1 more. The tests of the method as it's run here weren't blind: the calculation, and our rules for which values count, were refined after results on those cases had been seen, though nothing was fitted to them."}, "values": {"host_band_gap_eV": 5.99, "stable_charges": [1], "further_charges_may_be_stable": true, "transition_levels": []}}}, "agreement": "The functionals r²SCAN, HSE06 and DD-RSH-CAM agree that this defect can turn positive (a donor level), and that it is stable at a charge of +1. A level counts here however deep it is, and needn't dope the crystal. Further charges may be stable in each. These results aren't independent: the hybrids start from r²SCAN's structures and spins, or from each other's, and try no other charge, and r²SCAN takes HSE06's band edges.", "formation_energy_from_the_elements_in_mid_gap": {"about": "The guest comes from its element at 0 K, and any atom that it replaces returns to its own, so no compound limits their chemical potentials. The Fermi level is in the middle of HSE06's gap, and each method has its own lowest charge there. The elements have r²SCAN's structures and magnetic orders in each method, but for weak moments and moves worth under 0.05 eV, and any change that r²SCAN found in a larger supercell is added in each. Unless it's noted otherwise, the r²SCAN and rev-vdW-DF2 values are VASP's, shifted by our DFT code's difference from it on single points in r²SCAN. The HSE06 value comes from the same code and supercells as its levels, with no dispersion forces. The rev-vdW-DF2 value comes from single points in VASP on r²SCAN's structures and spins, at each charge within 0.5 eV of the lowest in r²SCAN. HSE06's and rev-vdW-DF2's formation energies haven't been checked against measurements.", "r²SCAN": {"program": "VASP, shifted towards our DFT code", "charge": 1, "energy_eV": 8.85}, "HSE06": {"program": "our DFT code", "charge": 1, "energy_eV": 8.97, "by_charge_with_fermi_level_at_valence_band_top_eV": {"+1": 6.36}}, "rev-vdW-DF2": {"program": "VASP, shifted towards our DFT code", "charge": 1, "energy_eV": 8.74}, "agreement": {"on_the_sign": "they agree", "spread_eV": 0.23, "spread_as_percent_of_the_mean_size": 3}}, "explaining_quantities": {"about": "These are for the first supercell, and the charges that came out stable, except those whose energy is only an estimate. Each functional relaxes from the last one's structure, and stops once it's predicted to gain under 8 meV more (16 in r²SCAN, after its first step), so distances may be a few hundredths of an Å off its own minimum, or still the last one's. One k-point can split bonds that should be equal, by as much as 6% for a soft centre in a narrow gap, and so a splitting of that size doesn't show a real distortion. A guest's move off its site may be false too. Orbitals are Kohn–Sham ones at the supercell's one k-point, which misses the band edges, and count from that functional's own valence-band top with no correction for the cell's charge, so they aren't transition levels. The nearest atoms needn't all be bonded.", "host_band_edges_on_r²SCAN's_structure_with_the_mean_potentials_aligned": {"r²SCAN": {"valence_band_top_eV": 0.0, "conduction_band_bottom_eV": 4.48}, "HSE06": {"valence_band_top_eV": -0.63, "conduction_band_bottom_eV": 4.59}}, "host_static_permittivity_in_r²SCAN_principal_values": [8.0, 8.0, 9.3], "r²SCAN": {"moments_and_shares": "within VASP's atomic spheres", "by_charge": {"+1": {"nearest_atoms_Å": {"N": [2.13, 2.52, 2.52, 2.52], "Al": [2.17]}, "largest_move_of_a_host_atom_Å": 1.27, "the_cell's_moment_μB": 0, "highest_filled_orbital": {"eV": 0.27, "percent_on_the_guest": 9}, "lowest_empty_orbital": {"eV": 5.09, "percent_on_the_guest": 7}}, "-1": {"is_settled": false, "nearest_atoms_Å": {"N": [2.23, 2.36, 2.37, 2.52, 2.54, 2.55], "Al": [2.37, 2.54, 2.56, 2.57], "Ga": [2.57]}, "largest_move_of_a_host_atom_Å": 1.16, "the_cell's_moment_μB": 0, "highest_filled_orbital": {"eV": 2.57, "percent_on_the_guest": 0}, "lowest_empty_orbital": {"eV": 5.26, "percent_on_the_guest": 2}}}}, "HSE06": {"moments_and_shares": "Hirshfeld's and Voronoi's, in our DFT code", "by_charge": {"+1": {"nearest_atoms_Å": {"N": [2.13, 2.52, 2.52, 2.52], "Al": [2.17]}, "largest_move_of_a_host_atom_Å": 1.27, "the_cell's_moment_μB": 0, "highest_filled_orbital": {"eV": 0.21, "percent_on_the_guest": 4}, "lowest_empty_orbital": {"eV": 5.87, "percent_on_the_guest": 3}}, "-1": {"is_settled": false, "nearest_atoms_Å": {"N": [2.23, 2.36, 2.37, 2.53, 2.53, 2.54], "Al": [2.37, 2.54, 2.56, 2.56], "Ga": [2.57]}, "largest_move_of_a_host_atom_Å": 1.16, "the_cell's_moment_μB": 0, "highest_filled_orbital": {"eV": 2.73, "percent_on_the_guest": 0}, "lowest_empty_orbital": {"eV": 5.96, "percent_on_the_guest": 1}}}}, "DD-RSH-CAM": {"moments_and_shares": "Hirshfeld's and Voronoi's, in our DFT code", "by_charge": {"+1": {"nearest_atoms_Å": {"N": [2.13, 2.52, 2.52, 2.52], "Al": [2.17]}, "largest_move_of_a_host_atom_Å": 1.27, "the_cell's_moment_μB": 0, "highest_filled_orbital": {"eV": 0.16, "percent_on_the_guest": 4}, "lowest_empty_orbital": {"eV": 6.72, "percent_on_the_guest": 3}}, "-1": {"is_settled": false, "nearest_atoms_Å": {"N": [2.23, 2.36, 2.37, 2.53, 2.54, 2.54], "Al": [2.37, 2.54, 2.56, 2.56], "Ga": [2.57]}, "largest_move_of_a_host_atom_Å": 1.15, "the_cell's_moment_μB": 0, "highest_filled_orbital": {"eV": 2.96, "percent_on_the_guest": 0}, "lowest_empty_orbital": {"eV": 6.85, "percent_on_the_guest": 1}}}}}, "structure": {"host": {"relaxed_in": "r²SCAN", "relaxed_by": "our DFT code", "cell": {"a": 10.019, "b": 6.231, "c": 7.364, "beta": 132.87}, "sites": [["Ga", "2a", 0, 0, 0], ["Al", "2a", 0.0854, 0, 0.6667], ["Al", "2a", 0.5012, 0, 0.0005], ["Al", "2a", 0.5827, 0, 0.666], ["Al", "4b", 0.2511, 0.2502, 0.5008], ["Al", "4b", 0.3348, 0.2494, 0.1681], ["N", "2a", 0.3109, 0, 0.0007], ["N", "2a", 0.3929, 0, 0.6667], ["N", "2a", 0.8052, 0, 1], ["N", "2a", 0.8928, 0, 0.6602], ["N", "4b", 0.0613, 0.2506, 0.5008], ["N", "4b", 0.1471, 0.2548, 0.1709]], "starting_structure": "an ordered model of a disordered alloy, made by putting other elements into a structure from the Materials Project or the Crystallography Open Database and relaxing it with the learned potential PET-OMat"}, "defect_in_r²SCAN": {"supercell_vectors_Å": [[-5.009, -6.231, -5.396], [5.009, -6.231, 5.396], [-5.01, -6.231, 5.398]], "the_16_nearest_atoms_from_the_guest_by_charge_Å": {"+1": [["N", -2.13, 0.0, -0.03], ["Al", 2.17, 0.0, -0.01], ["N", 1.73, 0.0, 1.83], ["N", 1.73, 1.58, -0.93], ["N", 1.73, -1.58, -0.93], ["Al", -1.95, -1.62, -0.96], ["Al", -1.95, 1.63, -0.96], ["Ga", -1.94, 0.0, 1.9], ["N", -1.01, 1.5, -2.6], ["N", -1.01, -1.5, -2.6], ["N", -1.03, -3.02, -0.04], ["N", -1.03, 3.02, -0.04], ["Al", 0.92, -3.06, -0.04], ["Al", 0.92, 3.06, -0.04], ["Al", 0.93, -1.56, -2.67], ["Al", 0.93, 1.56, -2.67]], "-1, not settled": [["N", -2.03, -0.8, -0.44], ["N", 1.73, -0.86, 1.36], ["Al", 1.98, -1.12, -0.67], ["N", 1.73, 0.75, -1.44], ["N", 0.51, -2.13, -1.26], ["Al", -1.93, -0.85, 1.42], ["N", -1.01, 2.28, -0.51], ["N", -1.05, 0.69, 2.22], ["Al", 0.98, 2.3, -0.54], ["Al", 0.97, 0.69, 2.27], ["Ga", -1.92, 0.81, -1.5], ["N", 1.47, 2.21, 1.27], ["Al", -1.62, 2.29, 1.3], ["Al", -1.52, -2.34, -1.37], ["N", -1.01, -2.34, 2.14], ["Al", 0.94, -2.35, 2.19]]}}}, "notes": {"on all the methods": ["Charges from +1 to −3 were calculated, in a supercell of 64 atoms whose images lie 9.6 Å apart. There, at one mean-value k-point, away from Γ, VASP relaxed 201 defect structures with PBEsol, and then, with r²SCAN, the best at each charge that the defect held. A relaxation stops, often at its first step in the second functional, once it is predicted to gain under 4 meV more in the first or 8 meV in the second (16 after its first step), and that gain is counted. One that runs out of steps may have up to 50 meV left. The size correction (after Kumagai and Oba) uses a static permittivity of 8.0 to 9.3 by axis. Of the structures in PBEsol, 120 began from random places, at charges of +1, 0, −1, −2 and −3. An earlier best structure at each such charge was also relaxed further in PBEsol, towards a tolerance of 0.2 meV. Where PBEsol left other forms near the best there, the lowest few were relaxed in r²SCAN too. Last, six in PBEsol began from the best structure of a nearby charge. That stage, with its finds carried to nearby charges, lowered the first supercell's own state by 0.11 eV at +1, 0.50 eV at 0 and 0.53 eV at −1. Since the first supercell's size can decide between close structures, nine more of them, at charges of +1, 0 and −1, were relaxed in r²SCAN in a larger one too. So were two that came of relaxing a winner's structure at a nearby charge in the first supercell, at charges of −2 and −3. For the charge 0 such a structure lies 0.26 eV (5% of HSE06's gap) below the earlier choice there, and 0.59 eV above it in the first supercell. It takes that one's place in both cells. For the charge −1 such a structure lies 1.32 eV (25% of HSE06's gap) below the earlier choice there, and 0.13 eV above it in the first supercell. It takes that one's place in both cells. A structure that was replaced didn't go on to the hybrids, in which it could be the lower.", "At a charge of −1 the defect has more electrons than its kind usually holds. The extra electrons may be trapped on the host's atoms beside it, and no run shows whether they would be lower if trapped far away.", "Only its likeliest places and some random ones were calculated, so a lower one may have been missed.", "A guest that takes a host atom's site, and leaves that atom between the others, can count as this defect too, but the search often misses such forms. The values aren't compared with those of the two as separate defects, which may cost less.", "Only the nearest neighbours are listed, so longer bonds may be left out.", "Every value leaves out spin–orbit coupling, which in r²SCAN hardly changes the host's gap.", "The host was relaxed with its symmetry kept. On a coarser k-mesh that both codes took, VASP's gap with the supercell's PAW files differs from our DFT code's in HSE06 by −0.008 eV (−0.2%), and in DD-RSH-CAM by −0.045 eV (−0.7%). The conduction-band bottom is set by our DFT code's gap, so depths below it from VASP's cells would change by as much against VASP's own.", "DD-RSH-CAM's share of exact exchange comes from the electronic permittivity in r²SCAN, and wasn't made self-consistent. Fitted to the screening in the random-phase approximation on r²SCAN's bands, its inverse range is 1.44 Å⁻¹.", "The search can still miss a lower structure. In 91 settled defects of a random sample, twelve further random starting structures at each charge that they held lowered the least energy at some Fermi level by over 0.1 eV in 11, in r²SCAN's first supercell. The median of those falls was 0.4 eV (17% of the gap), and the largest 1.9 eV. Counting unstable charges too, 27 of 424 states fell by over 0.1 eV. This record's search had one more round than was tested there, and how often that still misses a structure wasn't measured.", "At a charge of +1, the search's last stage replaced its earlier state, for a gain of under 0.5 eV. That earlier state could still be the lower in a larger supercell or a hybrid.", "To scale any error here, 0.1 eV is 1.9% of this crystal's gap in HSE06. The tests and other runs of ours that the methods' notes cite mostly used earlier builds of the programs."], "on r²SCAN": ["Aligned by the mean electrostatic potential, HSE06's valence-band top lies 0.63 eV below r²SCAN's, and its conduction-band bottom 0.11 eV above r²SCAN's, whose gap is 4.48 eV with the supercell's settings. Unless it is said below, a deep level stays put while those edges move, so its depth changes by that edge's shift.", "With r²SCAN, VASP also relaxed the states that are stable or nearly so in a larger supercell, of 128 atoms whose images lie 11.8 Å apart, and corrected them likewise. That changed their energies by +0.70 eV at +1, +0.45 eV at 0, +1.41 eV at 0 with the electron trapped and +0.29 eV at −1. The results include those changes, while the structures are the first cell's. Any other charge takes the change of the nearest one that was repeated without a trapped carrier, or of that one's earlier structure where the larger cell chose another. Counting from the valence-band top, and with the structures that the larger cell chose, the first cell alone gave (+1/0) at 4.34 eV; (0/−1) unsettled at 5.15 eV. Not all of that is settled. A still larger cell might move (+1/−1) and the formation energy by up to as much again, either way.", "At a charge of +1, it has 4 N at 2.13 to 2.52 Å and 1 Al at 2.17 Å, and one Al atom has moved 1.3 Å away from it. At a charge of −1, it has 6 N at 2.23 to 2.55 Å, 4 Al at 2.37 to 2.57 Å and 1 Ga at 2.57 Å, and one Al atom has moved 1.2 Å away from it.", "These energies put the crystal 2 meV per atom above its competing phases of other formulas, which is within the functional's error, so it is taken as level with them, which narrows the chemical potentials' range or fixes them. From its element at 0 K, whatever else that would form, it costs 0.18 eV less.", "These further numbers aren't settled. The distortion that traps the electron costs 1.50 eV, so that its light would peak at 3.54 eV.", "A charge more negative than 0 would be unusual for this defect, and isn't counted. Whether a charge more negative than +1 is stable isn't known, since that turns on an energy that this method can't give.", "These numbers aren't settled, and are only for information. With the Fermi level at the valence-band top, the formation energy came out at 11.45 eV at a charge of 0, 15.48 eV at −1, 22.57 eV at −2 and 28.17 eV at −3. Counted from the valence-band top, the runs put the level (+1/−1) at 4.53 eV.", "N₂ is taken as no richer than at 1000 K and 1 bar, and all else is at 0 K.", "HSE06 often makes so wide a gap too narrow, by a few tenths of an eV or, in the widest, by over 2 eV, so levels may lie further from one edge or both than is given, and one just inside the true gap may be missed. The edges' error also passes into the formation energies of charged states, and of those with a shallow or localised carrier.", "The chemical potentials rest on energies at 0 K in r²SCAN, by our DFT code, of the elements, the host and any competing phases, each relaxed within its symmetry and searched for lower magnetic states in small cells. Those phases were picked from lists of known and predicted crystals by earlier calculations and learned potentials' estimates, so one may have been missed. Unmeasured cells that seem to be only the host with a little of the guest weren't counted.", "At a charge of +1 the larger supercell changed the energy by far more than is usual, so the two cells may have relaxed to different structures, and the energies and levels there are less sure."], "on HSE06": ["Our DFT code then relaxed the perfect cell and six of the defect's structures in HSE06, on the same lattice. The perfect cell's atoms moved by up to 0.01 Å, which gained 0.01 eV, and the defect's structures were given the same moves beforehand. The valence-band top and the gap of 5.23 eV are HSE06's by our DFT code for the crystal's own cell, whose atoms were relaxed likewise, but on a k-mesh and with its symmetry kept. That hardly changed the gap.", "The study in r²SCAN has these doubts. A charge more negative than 0 would be unusual for this defect, and isn't counted. Whether a charge more negative than +1 is stable isn't known, since that turns on an energy that this method can't give. The hybrid started only from its structures, so a level beside a charge of −1 isn't settled here either.", "At each structure's end our DFT code searched for a lower electronic state, with the net spin free. The atoms were held in that search, so it can miss a state that is lower only once they have moved. For the states that count it found none more than 0.03 eV lower.", "With r²SCAN, VASP also relaxed the states that are stable or nearly so in a larger supercell, of 128 atoms whose images lie 11.8 Å apart, and corrected them likewise. That changed their energies by +0.70 eV at +1, +1.41 eV at 0 and +0.29 eV at −1. HSE06 wasn't run in that cell, and its energies at those charges are given the same changes. A still larger cell might move a level by up to as much again, either way. Any other charge takes the change of the nearest one that was repeated without a trapped carrier, or of that one's earlier structure where the larger cell chose another. Where its own electron is spread and not trapped, that state takes the change of the one without it.", "As the Fermi level rises through the gap, the defect's charge seems to go from +1 to −1. (+1/−1) isn't settled, and came out 4.48 eV above the valence-band top and 0.75 eV below the conduction-band bottom. It takes more than one electron at once (negative U), and there the charge 0 lies 0.69 eV higher by a hydrogen-like estimate.", "Counting from the valence-band top, the study from r²SCAN's energies, in the same gap, has (+1/−1) at 4.53 eV. Not all of that study's levels are settled.", "At a charge of +1, it has 4 N at 2.13 to 2.52 Å and 1 Al at 2.17 Å, and one Al atom has moved 1.3 Å away from it. At a charge of −1, it has 6 N at 2.23 to 2.54 Å, 4 Al at 2.37 to 2.56 Å and 1 Ga at 2.57 Å, and one Al atom has moved 1.2 Å away from it.", "The defect's own relaxation in HSE06 gained 0.01 eV at +1, 0.01 eV at 0, 0.03 eV at −1, 0.02 eV at −2 and 0.03 eV at −3.", "HSE06 often makes so wide a gap too narrow, by a few tenths of an eV or, in the widest, by over 2 eV, so levels may lie further from one edge or both than is given, and one just inside the true gap may be missed.", "At a charge of +1 and 0 the larger supercell changed the energy by far more than is usual, so the two cells may have relaxed to different structures, and the energies and levels there are less sure."], "on DD-RSH-CAM": ["Our DFT code then relaxed the perfect cell and six of the defect's structures in DD-RSH-CAM, on the same lattice. The perfect cell's atoms moved by up to 0.01 Å, which gained 0.00 eV, and the defect's structures were given the same moves beforehand. The valence-band top and the gap of 5.99 eV are DD-RSH-CAM's by our DFT code for the crystal's own cell, whose atoms were relaxed likewise, but on a k-mesh and with its symmetry kept. That hardly changed the gap. DD-RSH-CAM's share of exact exchange falls from 100% at short range to 23% at long range, which is the inverse of the crystal's electronic permittivity, and is half way between at 0.3 Å.", "The study in r²SCAN has these doubts. A charge more negative than 0 would be unusual for this defect, and isn't counted. Whether a charge more negative than +1 is stable isn't known, since that turns on an energy that this method can't give. The hybrid started only from its structures, so a level beside a charge of −1 isn't settled here either.", "At each structure's end our DFT code searched for a lower electronic state, with the net spin free. The atoms were held in that search, so it can miss a state that is lower only once they have moved. For the states that count it found none more than 0.03 eV lower.", "With r²SCAN, VASP also relaxed the states that are stable or nearly so in a larger supercell, of 128 atoms whose images lie 11.8 Å apart, and corrected them likewise. That changed their energies by +0.70 eV at +1, +1.41 eV at 0 and +0.29 eV at −1. DD-RSH-CAM wasn't run in that cell, and its energies at those charges are given the same changes. A still larger cell might move a level by up to as much again, either way. Any other charge takes the change of the nearest one that was repeated without a trapped carrier, or of that one's earlier structure where the larger cell chose another. Where its own electron is spread and not trapped, that state takes the change of the one without it.", "As the Fermi level rises through the gap, the defect's charge seems to go from +1 to −1. (+1/−1) isn't settled, and came out 5.14 eV above the valence-band top and 0.85 eV below the conduction-band bottom. It takes more than one electron at once (negative U), and there the charge 0 lies 0.79 eV higher by a hydrogen-like estimate.", "Counting from the valence-band top, the study from r²SCAN's energies, in HSE06's gap of 5.2 eV, has (+1/−1) at 4.53 eV. That puts (+1/−1) 0.70 eV below HSE06's conduction-band bottom. Not all of that study's levels are settled.", "At a charge of +1, it has 4 N at 2.13 to 2.52 Å and 1 Al at 2.17 Å, and one Al atom has moved 1.3 Å away from it. At a charge of −1, it has 6 N at 2.23 to 2.54 Å, 4 Al at 2.37 to 2.56 Å and 1 Ga at 2.57 Å, and one Al atom has moved 1.2 Å away from it.", "The defect's own relaxation in DD-RSH-CAM gained 0.02 eV at +1, 0.02 eV at 0, 0.05 eV at −1, 0.03 eV at −2 and 0.03 eV at −3.", "At a charge of +1 and 0 the larger supercell changed the energy by far more than is usual, so the two cells may have relaxed to different structures, and the energies and levels there are less sure."]}, "run_times": ["HSE06 single point, with a search for lower states, in our DFT code (64 atoms): 99 s on 8 vCPUs (AMD EPYC).", "HSE06 relaxation, with a search for lower states, in our DFT code, 7 runs (64 to 65 atoms): 53 to 1,319 s each on 8 vCPUs (AMD EPYC, Intel Xeon).", "HSE06 band edges of the host in our DFT code (16 atoms): 16 s on 16 vCPUs (AMD EPYC).", "HSE06 relaxation of the host's own cell in our DFT code (16 atoms): 155 s on 8 vCPUs (Intel Xeon).", "HSE06 band edges of the host in our DFT code (16 atoms): 84 s on 8 vCPUs (Intel Xeon).", "DD-RSH-CAM single point, with a search for lower states, in our DFT code (64 atoms): 124 s on 8 vCPUs (AMD EPYC).", "DD-RSH-CAM relaxation, with a search for lower states, in our DFT code, 7 runs (64 to 65 atoms): 70 to 1,692 s each on 8 vCPUs (AMD EPYC, Intel Xeon).", "DD-RSH-CAM band edges of the host in our DFT code (16 atoms): 28 s on 16 vCPUs (AMD EPYC).", "DD-RSH-CAM relaxation of the host's own cell in our DFT code (16 atoms): 94 s on 8 vCPUs (AMD EPYC).", "DD-RSH-CAM band edges of the host in our DFT code (16 atoms): 79 s on 8 vCPUs (AMD EPYC).", "HSE06 single point of a reference in our DFT code (1 atoms): 30 s on 8 vCPUs (AMD EPYC).", "r²SCAN single point, with a search for lower states, in our DFT code, 3 runs (64 to 65 atoms): 20 to 28 s each on 8 vCPUs (AMD EPYC).", "r²SCAN single point of a reference in our DFT code (1 atoms): 5 s on 8 vCPUs (AMD EPYC)."]}